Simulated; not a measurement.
{"series": "Adatoms on one layer of pseudomorphic W on Mo(110)", "what_changes": "the adatom", "about": "These values are gathered from the members' own records, and the series may have further members that aren't given here. A pair of members is compared in the methods that have both. The methods disagree on it if two put it in opposite orders, each by more than any stated margin, and it's otherwise too close to tell if one is within that margin. Signs are counted likewise. A percentage is null where the mean size is within the margin. Agreement between methods doesn't show that they're right.", "quantities": [{"quantity": "barrier for hopping, in the easiest direction, in eV", "methods_and_checks": ["Plane-wave PAW in the DFT code. Sites and paths were searched on a learned potential that was corrected to each member's first method, and were converged in every semilocal one, while any hybrid's values are single points. A barrier for hopping is the highest saddle on the lowest route that was found from the adatom's lowest site to a copy of it, less that site's energy. On flat faces, mostly of metals, r²SCAN+rVV10's barriers have a median error of 26% against 87 measurements, which misses our mark of 20%. No strained, capped, alloyed or partly covered metal was among them."], "members": [{"member": "Co", "note": "Its own record lists a doubt.", "r²SCAN+rVV10": 0.553, "PBEsol": 0.643, "RPBE": 0.555}, {"member": "Cu", "r²SCAN+rVV10": 0.341, "PBEsol": 0.336, "RPBE": 0.27}, {"member": "Mo", "r²SCAN+rVV10": 0.771, "PBEsol": 0.772, "RPBE": 0.738}, {"member": "Ru", "r²SCAN+rVV10": 0.86, "PBEsol": 0.867, "RPBE": 0.799}, {"member": "W", "r²SCAN+rVV10": 0.931, "PBEsol": 0.922, "RPBE": 0.888}], "agreement": {"margin": 0.02, "all methods": {"on_each_member's_sign": {"agree": 5, "disagree": 0}, "on_each_pair's_order": {"agree": 10, "disagree": 0}}, "PBEsol against r²SCAN+rVV10": {"on_each_member's_sign": {"agree": 5, "disagree": 0}, "on_each_pair's_order": {"agree": 10, "disagree": 0}, "mean_difference": 0.0168, "mean_absolute_difference_as_percent_of_the_mean_size": 3.2, "mean_absolute_difference_in_changes_between_members_as_percent_of_their_mean_size": 14.1}, "RPBE against r²SCAN+rVV10": {"on_each_member's_sign": {"agree": 5, "disagree": 0}, "on_each_pair's_order": {"agree": 10, "disagree": 0}, "mean_difference": -0.0412, "mean_absolute_difference_as_percent_of_the_mean_size": 6.1, "mean_absolute_difference_in_changes_between_members_as_percent_of_their_mean_size": 11.7}}}, {"quantity": "adsorption energy, in eV", "methods_and_checks": ["Plane-wave PAW in the DFT code. Sites and paths were searched on a learned potential that was corrected to each member's first method, and were converged in every semilocal one, while any hybrid's values are single points. An adsorption energy is from the clean slab and the free atom, and is negative where the atom binds. Against 26 measured adsorption energies of metal atoms, nearly all on metals, r²SCAN+rVV10's median error is 26% (0.53 eV; always guessing the measured median gives 15%), and it binds too strongly in 21. That misses our mark of 10%."], "members": [{"member": "Co", "note": "Its own record lists a doubt.", "r²SCAN+rVV10": -4.606, "PBEsol": -5.531, "RPBE": -4.272}, {"member": "Cu", "r²SCAN+rVV10": -3.977, "PBEsol": -3.914, "RPBE": -3.12}, {"member": "Mo", "r²SCAN+rVV10": -5.271, "PBEsol": -6.215, "RPBE": -5.058}, {"member": "Ru", "r²SCAN+rVV10": -6.668, "PBEsol": -7.577, "RPBE": -6.173}, {"member": "W", "r²SCAN+rVV10": -6.936, "PBEsol": -7.641, "RPBE": -6.45}], "agreement": {"margin": 0.02, "all methods": {"on_each_member's_sign": {"agree": 5, "disagree": 0}, "on_each_pair's_order": {"agree": 10, "disagree": 0}}, "PBEsol against r²SCAN+rVV10": {"on_each_member's_sign": {"agree": 5, "disagree": 0}, "on_each_pair's_order": {"agree": 10, "disagree": 0}, "mean_difference": -0.684, "mean_absolute_difference_as_percent_of_the_mean_size": 12.9, "mean_absolute_difference_in_changes_between_members_as_percent_of_their_mean_size": 28.0}, "RPBE against r²SCAN+rVV10": {"on_each_member's_sign": {"agree": 5, "disagree": 0}, "on_each_pair's_order": {"agree": 10, "disagree": 0}, "mean_difference": 0.477, "mean_absolute_difference_as_percent_of_the_mean_size": 8.7, "mean_absolute_difference_in_changes_between_members_as_percent_of_their_mean_size": 18.2}}}]}